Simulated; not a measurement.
{"formula": "FrCeCuS3", "space_group": "Cmcm", "property": "spin–orbit splittings at the band edges", "method": {"name": "r²SCAN with spin–orbit coupling", "program": "dft", "known_error": "In our tests on 11 semiconductors with no atom heavier than tellurium, r²SCAN's split-off energies were typically 5% under the measured ones (in Carrier and Wei, arXiv:cond-mat/0403409), while its gaps are usually too narrow, and its spin splittings have had only one test against measurement (Sakano et al., arXiv:1205.3005)."}, "notes": ["The bands, and so the gap, were made self-consistent with spin–orbit coupling, with no atom moved.", "The crystal has an inversion, which with time reversal keeps every level twofold, so no band's spins are split.", "Coordinates of k are in the reciprocal axes of the conventional cell.", "The remaining notes are on the crystal's structure and ground state.", "Nearly all the compounds of Fr from which the hull is built are copies of like elements' compounds, so a missing competing phase is likelier than usual.", "r²SCAN leaves the 4f electron of trivalent Ce at the Fermi level, which can make an insulator a metal. A partly filled 4f shell has several states in r²SCAN, and a calculation can end in one that is up to 0.1 eV per atom above the lowest.", "r²SCAN+rVV10 puts Cu's and Ag's filled d levels too high, so such a compound's gap is typically 0.6 to 1.1 eV too narrow, and can close."], "caution": "The crystal's structure or ground state is in some doubt; see the notes after the results.", "structure": {"cell": {"a": 4.033, "b": 15.43, "c": 10.421}, "sites": [["Fr", "4c", 0, 0.2608, 0.25], ["Ce", "4a", 0, 0, 0], ["Cu", "4c", 0, 0.5348, 0.25], ["S", "4c", 0, 0.9506, 0.25], ["S", "8f", 0, 0.3878, 0.562]], "relaxed_in": "r²SCAN+rVV10", "starting_structure": "a guess, made by putting other elements into another crystal's structure, with its cell estimated from like compounds, by learned potentials and a fit to DFT's volumes"}, "values": {"r²SCAN_gap_without_the_coupling_eV": 0.83, "r²SCAN_gap_with_the_coupling_eV": 0.74, "valence_top_at": "near k = (0, 1, 0.08)", "conduction_bottom_at": "zone-boundary point k = (0.5, 0.5, 0)", "valence_spin_splitting_meV": 0, "valence_spin_splitting_coefficient_α_eV_Å": 0, "conduction_spin_splitting_meV": 0, "conduction_spin_splitting_coefficient_α_eV_Å": 0}, "ground_state": {"method": "r²SCAN+rVV10", "program": "dft", "energy_above_hull_meV_per_atom": 0, "magnetic_order": "none"}, "notes_on_the_results": {"notes": ["Without the coupling, neither edge is a threefold level that lies clear of the other bands, so no split-off energy is given.", "The remaining notes are on the crystal's structure and ground state.", "Its Ce comes out tetravalent, with no moment, which is doubtful in a compound without N, O, F or Cl: in our tests Ce was trivalent in all 30 such compounds that had a gap and a measured structure, though most of their formulas ask for that. So the real crystal, if it exists, may have moments on Ce, and then a narrower gap or none, whatever the method's usual error."]}, "run_times": {"this_property": ["r²SCAN single point, 2 runs (12 atoms): 57 s (48 k-points) and 88 s (120 k-points) on 4 vCPUs (Intel Xeon).", "r²SCAN single point with band energies (12 atoms, 80 k-points, bands at 99 k-points): 33 s on 16 vCPUs (Intel Xeon).", "r²SCAN single point with band energies (12 atoms, 80 k-points, bands at 4 k-points): 79 s on 4 vCPUs (Intel Xeon).", "r²SCAN+SOC single point with band energies (12 atoms, 81 k-points, with a search for the band edges over many further k-points): 5.7 min on 16 vCPUs (Intel Xeon).", "Together these used 1.9 vCPU-hours."]}}